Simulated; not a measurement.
{"formula": "CdZnTe2", "space_group": "Cm", "property": "quasiparticle band gap", "method": {"name": "G₀W₀ from r²SCAN, without phonons or spin–orbit coupling, but for the values that name the coupling", "program": "dft", "known_error": "In our tests on 16 semiconductors with heavy atoms, none an oxide, G₀W₀ from r²SCAN missed the measured band gap by 0.2 eV on average without spin–orbit coupling, and by 0.13 with it."}, "notes": ["For the gap with spin–orbit coupling, each band edge is moved as the coupling moves it in r²SCAN.", "The DFT code gives the quasiparticle levels, and our own scripts extrapolate them in plane waves and k-points and interpolate them onto a denser mesh of k-points."], "values": {"band_gap_eV": 2.09, "gap_type": "direct", "valence_top_at": "Γ", "conduction_bottom_at": "Γ", "least_direct_gap_eV": 2.09, "numerical_error_eV": 0.07, "quasiparticle_weight_at_valence_top": 0.78, "quasiparticle_weight_at_conduction_bottom": 0.8, "gap_between_the_same_states_in_r²SCAN_eV": 1.44, "gap_between_the_same_states_with_bare_exchange_eV": 7.1, "band_gap_with_spin_orbit_eV": 1.85, "least_direct_gap_with_spin_orbit_eV": 1.85}, "structure": {"cell": {"a": 16.469, "b": 4.433, "c": 7.714, "beta": 117.39}, "sites": [["Cd", "2a", 0, 0, 0], ["Cd", "2a", 0.2414, 0, 0.9093], ["Zn", "2a", 0.4921, 0, 0.4873], ["Zn", "2a", 0.7496, 0, 0.4172], ["Te", "2a", 0.0501, 0, 0.6985], ["Te", "2a", 0.3097, 0, 0.3185], ["Te", "2a", 0.5676, 0, 0.248], ["Te", "2a", 0.8088, 0, 0.7966]], "relaxed_in": "r²SCAN+rVV10", "starting_structure": "a calculated one from the Alexandria database"}, "ground_state": {"method": "r²SCAN+rVV10", "program": "dft", "energy_above_hull_meV_per_atom": 19, "band_gap_eV": 1.41, "band_gap_with_spin_orbit_eV": 1.16, "magnetic_order": "none"}, "notes_on_the_results": {"notes": ["G₀W₀ starts from r²SCAN without rVV10, whose gap on this structure is 1.44 eV.", "On 30 k-points, with the screening and the empty bands cut off at 100 eV, G₀W₀'s gap is an unconverged 2.03 eV. Extrapolating the mesh, from 12 and 30 points, changes that by +0.06 eV. Extrapolating the basis, by runs with harder PAW files and cutoffs of up to 260 eV on a coarser mesh, and by a remainder that is fitted to higher cutoffs in small cells, changes it by 0.00 eV. The numerical error is about ±0.07 eV, mostly from the k-mesh.", "The remaining notes are on the crystal's structure and ground state.", "Another structure of this formula, one from the Materials Project in space group I-42d, lies 15 meV per atom below the crystal."]}, "run_times": {"this_property": ["G₀W₀@r²SCAN quasiparticle energies with their ground state, 4 runs (8 atoms): from 12 s (4 k-points, 632 bands, 100 eV screening cutoff) to 58 s (4 k-points, 1,275 bands, 165 eV screening cutoff) on 4 vCPUs, summing to 2.2 min.", "G₀W₀@r²SCAN quasiparticle energies with their ground state, 2 runs (8 atoms): 26 s (30 k-points, 632 bands, 100 eV screening cutoff) and 47 s (4 k-points, 2,452 bands, 260 eV screening cutoff) on 16 vCPUs (AMD EPYC).", "r²SCAN+rVV10 single point with band energies (8 atoms, 45 k-points, bands at 11 k-points): 17 s on 4 vCPUs (Intel Xeon).", "r²SCAN single point, 2 runs (8 atoms): 11 s (45 k-points) and 26 s (160 k-points) on 4 vCPUs (AMD EPYC).", "r²SCAN single point with band energies, 2 runs (8 atoms, 45 k-points): 12 s (bands at 5 k-points) and 32 s (bands at 92 k-points) on 4 vCPUs (AMD EPYC).", "r²SCAN+SOC single point with band energies (8 atoms, 45 k-points, with a search for the band edges over many further k-points): 15 s on 16 vCPUs (AMD EPYC).", "Together these used 39 vCPU-minutes."]}}